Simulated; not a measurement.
{"material": "amorphous B₄₀H₄₀C₂₀ at 1.297 g/cm³", "family": "covalent amorphous films", "design": {"base": "B", "second": "H", "second_percent": 40, "third": "C", "third_percent": 20, "fourth": null, "fourth_percent": 0, "packing": 62}, "nominal_atomic_percent": {"B": 40.0, "C": 20.0, "H": 40.0}, "method": "One cell of this glass, which learned potentials quenched from the melt and DFT then relaxed. One cell's values scatter about the glass's. Springs hindered gas molecules from forming while it was hot, and where there is Si they also hinder any O from bonding to C or H. The density is an input. So fast a quench leaves far more dangling bonds than a real film has, and the composition may really crystallise or unmix. VASP then calculated the cells in r²SCAN+rVV10 at one k-point, without spin. A cell counts as relaxed if no force is over 0.15 eV/Å. A learned potential proposes how the ions follow a strain or a field, and directions in which it slides are pinned. That can leave one cell's modulus a fifth too high. The moduli are Voigt's averages, an upper bound. Neighbours are counted within 0.4 Å of the sum of their covalent radii but not across four-membered rings, and their means are over the atoms other than hydrogen. The mean bond length averages each kind of bond's median, and leaves out bonds to hydrogen. The formation energy is from the elements' crystals and molecules, whose runs had their own cutoff and k-meshes, with no correction. The electrons' responses are plain r²SCAN's. The spectrum is of independent electrons on a finer mesh, with the empty bands raised by HSE06's shift. The index is at 633 nm, from ε∞ in a finite field, with that spectrum's dispersion. A defect's absorption can pull a cell's index below √ε∞.", "check_against_measurements": {"summary": "Against measurements on deposited films, at their measured densities, this method's mean error, and its root-mean-square error in a change, were: Young's modulus 15% high and 31% (9 cases, and 4 with no value); index 31% high and 76% (10 cases, and 7 with no value); dielectric constant κ 4% low and 23% (13 cases, and 1 with no value). Over amorphous materials of all sorts, they were 1% high and 2% for 50 bond lengths, and 1% high and 13% for 53 coordination numbers. The index did no better than predicting no change. No formation energy or thermal conductivity was compared.", "properties": {"Young's modulus": {"bar": "missed, with an error in a change of 31%, against a bar of 22% and 143% for predicting no change", "least_change_taken_as_resolved": "37%"}, "dielectric constant κ": {"bar": "missed, with an error in a change of 23%, against a bar of 15% and 40% for predicting no change", "least_change_taken_as_resolved": "27%"}, "mean bond length": {"bar": "missed, with an error in a change of 2.7% among films, against a bar of 2% and 22% for predicting no change", "least_change_taken_as_resolved": "4%"}, "mean coordination number": {"bar": "missed, with an error in a change of 13% (15% among films), against a bar of 10% and 69% for predicting no change", "least_change_taken_as_resolved": "17%"}}, "failed": {"refractive index": "an error in a change of 76%, against a bar of 3.5% and 18% for predicting no change"}}, "atoms_in_the_cell": {"B": 56, "C": 28, "H": 56}, "density_g_per_cm3": 1.297, "youngs_modulus_gpa": 49.902, "mean_coordination": 4.512, "mean_bond_length_angstrom": 1.7, "formation_energy_ev_per_atom": 0.016, "pressure_gpa": -1.898, "static_dielectric_constant": 4.644, "refractive_index": 1.888, "bulk_modulus_gpa": 27.634, "shear_modulus_gpa": 20.809, "electronic_dielectric_constant": 3.991, "hse06_gap_between_levels_at_gamma_ev": 1.645, "failures": [], "structure_from_the_learned_potential": {"cubic_cell_side_angstrom": 10.852, "positions_angstrom": {"B": [[7.757, 4.944, 9.657], [9.268, 3.668, 0.632], [9.359, 7.044, 5.028], [8.115, 3.668, 6.345], [7.371, 3.17, 9.772], [9.583, 9.382, 3.528], [7.591, 1.98, 1.296], [4.297, 0.351, 4.922], [8.286, 3.806, 4.62], [9.132, 5.26, 10.707], [4.886, 4.568, 9.335], [0.452, 8.112, 6.164], [7.784, 7.764, 3.692], [10.685, 1.158, 7.681], [8.362, 2.582, 3.401], [9.676, 9.249, 1.141], [6.795, 4.101, 5.421], [0.049, 3.07, 0.824], [8.776, 6.644, 0.916], [1.582, 5.621, 1.019], [2.257, 0.349, 8.222], [8.887, 5.015, 1.775], [10.007, 6.879, 10.53], [0.537, 5.677, 10.35], [7.294, 10.298, 3.803], [7.258, 5.558, 8.088], [5.621, 2.957, 9.552], [9.884, 6.835, 2.457], [5.309, 8.333, 3.133], [9.674, 3.234, 5.506], [1.201, 4.164, 0.184], [8.314, 5.552, 4.755], [5.165, 3.509, 7.935], [9.615, 1.724, 10.526], [10.507, 4.069, 10.246], [9.661, 3.684, 7.293], [6.623, 4.105, 7.163], [6.177, 5.796, 9.429], [10.047, 3.559, 2.262], [9.407, 0.599, 5.254], [10.32, 5.117, 2.976], [10.737, 4.437, 6.074], [0.783, 6.116, 2.458], [5.824, 6.206, 4.492], [5.51, 5.298, 7.851], [0.929, 4.282, 2.096], [6.242, 4.365, 10.441], [3.87, 10.514, 7.721], [0.637, 1.0, 10.222], [0.638, 7.093, 0.76], [4.788, 2.46, 3.213], [10.283, 3.09, 8.832], [9.843, 4.91, 4.641], [8.028, 3.912, 8.205], [10.358, 0.885, 2.075], [6.71, 2.635, 8.218]], "C": [[2.925, 10.784, 4.251], [5.288, 1.195, 4.012], [4.713, 10.749, 6.365], [10.307, 10.126, 2.292], [7.308, 6.571, 4.492], [4.026, 2.145, 1.871], [9.539, 0.501, 6.82], [4.484, 8.524, 1.803], [1.739, 7.348, 6.576], [1.348, 1.23, 7.242], [8.697, 10.248, 4.55], [9.805, 1.942, 4.535], [5.649, 4.626, 4.513], [8.268, 2.464, 0.063], [9.397, 7.796, 3.648], [9.855, 7.576, 6.414], [7.261, 1.753, 2.654], [8.613, 9.789, 0.101], [10.836, 1.475, 0.709], [4.762, 7.335, 4.246], [4.611, 9.64, 8.83], [4.858, 3.969, 3.64], [6.512, 0.823, 3.553], [9.982, 7.679, 1.063], [9.952, 2.098, 3.117], [6.799, 8.903, 3.185], [10.46, 1.598, 9.162], [1.779, 0.048, 9.731]], "H": [[1.429, 7.948, 0.511], [2.39, 10.006, 4.792], [9.791, 6.858, 7.22], [8.564, 0.826, 7.208], [6.144, 4.421, 0.778], [1.445, 6.662, 3.283], [5.597, 0.451, 6.691], [3.406, 8.409, 1.907], [2.976, 1.956, 2.132], [1.057, 4.374, 6.21], [1.314, 9.896, 9.765], [7.818, 6.407, 7.494], [4.716, 7.861, 5.21], [4.716, 9.434, 1.248], [7.786, 4.906, 2.206], [2.632, 7.967, 6.657], [4.885, 6.011, 7.129], [1.679, 2.267, 7.374], [3.758, 6.978, 4.03], [0.505, 9.782, 2.359], [4.026, 2.977, 1.168], [4.232, 4.617, 3.017], [9.123, 10.259, 10.1], [0.996, 5.936, 9.283], [1.514, 0.985, 6.197], [1.709, 3.72, 2.797], [2.163, 3.663, 10.546], [3.04, 10.481, 3.209], [7.985, 9.008, 10.521], [5.047, 8.735, 8.396], [1.652, 6.698, 7.445], [7.051, 9.165, 2.138], [2.6, 10.841, 10.447], [6.006, 6.889, 9.877], [8.376, 9.554, 5.346], [5.083, 2.036, 10.08], [10.147, 4.953, 7.134], [9.568, 10.296, 7.122], [4.304, 3.015, 7.281], [7.662, 7.052, 0.893], [4.82, 7.684, 1.17], [2.752, 5.843, 0.973], [7.975, 10.571, 0.518], [2.626, 10.07, 7.571], [3.973, 9.326, 9.654], [4.392, 1.253, 1.365], [1.899, 6.69, 5.701], [6.925, 1.568, 7.755], [9.823, 7.467, 9.517], [3.785, 4.807, 9.71], [2.268, 0.812, 4.225], [5.121, 9.743, 6.138], [5.445, 10.208, 9.256], [9.207, 8.413, 6.684], [3.51, 0.835, 8.219], [0.565, 9.127, 5.528]]}}, "structure_relaxed_by_dft": {"cubic_cell_side_angstrom": 10.852, "positions_angstrom": {"B": [[7.649, 4.906, 9.66], [9.18, 3.644, 0.591], [9.395, 7.018, 5.063], [8.009, 3.675, 6.384], [7.327, 3.113, 9.702], [9.57, 9.357, 3.574], [7.6, 1.966, 1.218], [4.368, 0.401, 4.902], [8.187, 3.86, 4.64], [8.952, 5.217, 10.749], [4.792, 4.469, 9.293], [0.55, 8.096, 6.145], [7.721, 7.819, 3.807], [10.804, 1.119, 7.722], [8.303, 2.7, 3.334], [9.719, 9.172, 1.113], [6.676, 4.175, 5.37], [10.795, 3.052, 0.89], [8.75, 6.604, 0.918], [1.601, 5.556, 1.139], [2.398, 0.386, 8.273], [8.75, 4.975, 1.784], [10.043, 6.733, 10.57], [0.674, 5.63, 10.398], [7.324, 10.36, 3.867], [7.161, 5.533, 8.069], [5.562, 2.867, 9.478], [9.788, 6.808, 2.51], [5.314, 8.437, 3.051], [9.579, 3.254, 5.462], [1.152, 4.119, 0.285], [8.151, 5.604, 4.785], [5.086, 3.454, 7.87], [9.659, 1.732, 10.468], [10.465, 4.135, 10.292], [9.607, 3.72, 7.361], [6.531, 4.101, 7.121], [6.066, 5.726, 9.416], [9.864, 3.581, 2.238], [9.5, 0.572, 5.314], [10.185, 5.11, 2.984], [10.627, 4.414, 6.143], [0.695, 6.076, 2.492], [5.66, 6.247, 4.453], [5.398, 5.251, 7.834], [0.786, 4.212, 2.151], [6.162, 4.261, 10.397], [4.028, 10.581, 7.743], [0.697, 1.084, 10.24], [0.659, 6.996, 0.783], [4.677, 2.504, 3.274], [10.299, 3.199, 8.875], [9.683, 4.901, 4.626], [7.946, 3.897, 8.18], [10.286, 0.82, 2.076], [6.66, 2.595, 8.119]], "C": [[2.993, 10.835, 4.248], [5.338, 1.274, 4.006], [4.783, 10.717, 6.315], [10.248, 10.072, 2.308], [7.151, 6.625, 4.56], [3.954, 2.161, 1.92], [9.671, 0.456, 6.873], [4.585, 8.762, 1.704], [1.866, 7.404, 6.586], [1.45, 1.184, 7.26], [8.747, 10.255, 4.605], [9.831, 1.935, 4.58], [5.467, 4.672, 4.541], [8.254, 2.386, 10.808], [9.336, 7.783, 3.701], [9.966, 7.529, 6.423], [7.32, 1.76, 2.595], [8.827, 9.685, 10.782], [10.798, 1.441, 0.745], [4.661, 7.39, 4.056], [4.841, 9.767, 8.835], [4.617, 3.995, 3.729], [6.569, 0.869, 3.569], [10.004, 7.595, 1.113], [9.828, 2.005, 3.164], [6.789, 8.972, 3.268], [10.588, 1.698, 9.147], [1.882, 0.139, 9.786]], "H": [[1.428, 7.885, 0.563], [2.46, 10.062, 4.807], [9.914, 6.835, 7.262], [8.674, 0.677, 7.297], [6.063, 4.291, 0.734], [1.294, 6.661, 3.345], [5.791, 0.211, 6.579], [3.499, 8.621, 1.717], [2.892, 1.967, 2.132], [0.946, 4.569, 6.241], [1.45, 9.969, 9.813], [7.728, 6.389, 7.477], [4.547, 7.926, 5.017], [4.825, 9.754, 1.305], [7.658, 4.895, 2.251], [2.717, 8.08, 6.707], [4.763, 5.959, 7.116], [1.762, 2.236, 7.383], [3.662, 7.063, 3.749], [0.452, 9.723, 2.377], [3.965, 3.004, 1.221], [3.917, 4.625, 3.166], [9.494, 9.902, 9.932], [1.251, 5.877, 9.384], [1.625, 0.922, 6.215], [1.512, 3.64, 2.904], [2.067, 3.532, 10.65], [3.107, 10.514, 3.207], [8.127, 8.932, 10.407], [5.1, 8.773, 8.448], [1.785, 6.758, 7.465], [7.123, 9.302, 2.247], [2.677, 0.096, 10.541], [5.863, 6.81, 9.867], [8.419, 9.564, 5.407], [5.041, 1.92, 9.983], [9.996, 4.986, 7.143], [9.79, 10.236, 7.117], [4.233, 2.98, 7.187], [7.68, 7.124, 0.891], [4.973, 8.042, 0.963], [2.774, 5.756, 1.197], [8.278, 10.605, 0.136], [2.79, 10.099, 7.668], [4.328, 9.619, 9.786], [4.341, 1.271, 1.418], [2.147, 6.742, 5.748], [6.888, 1.546, 7.61], [9.905, 7.356, 9.566], [3.687, 4.682, 9.672], [2.337, 0.866, 4.202], [4.941, 9.646, 6.058], [5.794, 10.269, 9.045], [9.315, 8.383, 6.669], [3.636, 0.902, 8.234], [0.604, 9.107, 5.49]]}}, "run_times": ["melt and quenches on learned NEPs in LAMMPS, and an anneal on PET-MAD-S 1.6, 6 runs (140 atoms): 6,742 to 9,539 s each on 4 vCPUs (AMD EPYC).", "r²SCAN+rVV10 relaxation in VASP, 5 runs (140 atoms): 1,078 to 2,784 s each on 16 vCPUs (AMD EPYC, Intel Xeon).", "r²SCAN response to a field in VASP, 4 runs (140 atoms): 802 to 2,466 s each on 16 vCPUs (AMD EPYC, Intel Xeon).", "r²SCAN+rVV10 force constants in VASP, with no result: 543 s on 16 vCPUs (AMD EPYC).", "r²SCAN+rVV10 elastic constants in VASP, 5 runs (140 atoms): 840 to 2,565 s each on 16 vCPUs (AMD EPYC, Intel Xeon).", "HSE06 levels in VASP, 4 runs (140 atoms): 80 to 612 s each on 16 vCPUs (AMD EPYC).", "r²SCAN optical spectrum in VASP, 4 runs (140 atoms): 316 to 710 s each on 16 vCPUs (AMD EPYC, Intel Xeon).", "r²SCAN+rVV10 force constants in VASP, 3 runs (140 atoms): 940 to 1,123 s each on 16 vCPUs (AMD EPYC).", "a step, with no result: 8,116 s on 16 vCPUs (AMD EPYC)."]}